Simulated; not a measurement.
{"formula": "Sr2AuAl", "space_group": "P2_1/m", "property": "plasma frequency and Fermi velocity", "method": {"name": "r²SCAN", "program": "The DFT code and BoltzTraP2 26.3.1", "known_error": "In our tests on 28 metals, its plasma frequencies missed the measured ones by 13% in the median and were mostly too high, most of all in the magnets Fe and FeSn, at 1.7 and 2.6 times the measured."}, "notes": ["BoltzTraP2 interpolated the bands from 608 irreducible k-points. The sums over the Fermi surface are at 300 K, without spin–orbit coupling. The plasma frequency is Drude's, unscreened. All electrons are taken to have one mean free path λ, which isn't calculated. Correlations that make electrons heavier are left out."], "structure": {"cell": {"a": 6.151, "b": 4.514, "c": 9.345, "beta": 102.56}, "sites": [["Sr", "2e", 0.2124, 0.25, 0.4268], ["Sr", "2e", 0.7225, 0.25, 0.9268], ["Au", "2e", 0.1673, 0.25, 0.7772], ["Al", "2e", 0.6716, 0.25, 0.2736]], "relaxed_in": "r²SCAN", "starting_structure": "a calculated one from the Alexandria database"}, "values": {"plasma_frequency_eV": 3.3, "rms_fermi_velocity_1e5_m_per_s": 4.5, "resistivity_times_mean_free_path_1e-16_ohm_m2": 23.0, "lowest_plasma_frequency_eV": 1.81, "highest_plasma_frequency_eV": 5.03, "resistivity_times_mean_free_path_along_best_axis_1e-16_ohm_m2": 10.8, "resistivity_times_mean_free_path_along_worst_axis_1e-16_ohm_m2": 56.5}, "ground_state": {"method": "r²SCAN", "program": "dft", "energy_above_hull_meV_per_atom": 40, "magnetic_order": "none"}, "notes_on_the_results": {"notes": ["The plasma frequency is 5.03 eV along b, 2.03 at 19° from [101] and 1.81 at 4° from [10−1], with a root mean square of 3.30. On their own k-mesh, these sums have 0.65 states per eV and atom at the Fermi level.", "The resistivity times λ is 10.8 × 10⁻¹⁶ Ω m² along b, 49.0 at 8° from [101] and 56.5 at 16° from [10−1], with a harmonic mean of 23.0."]}, "run_times": {"this_property": ["r²SCAN single point with band energies, 5 runs (8 atoms, 200 k-points): from 6 s (bands at 248 k-points) to 15 s (bands at 320 k-points) on 16 vCPUs (AMD EPYC), summing to 60 s.", "BoltzTraP2, band interpolation and Boltzmann transport, 3 runs (8 atoms, 7 bands): from 4 s (87 irreducible k-points) to 6 s (608 irreducible k-points) on 4 vCPUs (AMD EPYC), summing to 14 s.", "Together these used 17 vCPU-minutes."]}}